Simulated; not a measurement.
{"formula": "LaYPd2As2", "space_group": "P-3m1", "property": "surface energy and work function", "of": {"face": "(1 0 -1 2)", "termination": "As, with Pd at 0.16 Å beneath it as cut"}, "method": {"name": "r²SCAN on a slab", "program": "dft", "known_error": "In our r²SCAN tests, work functions were 0.2 eV too low on average and up to 0.7 (37 faces of 16 crystals), and five elements' mean surface energies within 21% of measurement; compounds' are untested."}, "notes": ["The surface stress is rough: in our test on one face of a metal, it went from 0.8 to 1.9 N/m with the mesh and the thickness.", "The cut breaks 8.5 La–Pd (3.28 Å), 8.5 Y–As (3.14 Å), 4.2 La–As (3.20 Å), 4.2 La–Y (3.87 Å), 4.2 Pd–As (2.52 Å) and 4.2 Y–Pd (3.07 Å) bonds per nm², for the two new faces together.", "The slab is bare and stoichiometric. A learned potential (PET-OMat) chose its cut and starting positions, from which r²SCAN relaxed it. A reconstruction may have been missed, and no other thickness was tried."], "values": {"surface_energy_J_per_m2": 1.04, "work_function_eV": 3.27, "tensile_surface_stress_averaged_over_directions_N_per_m": 1.3, "outer_atoms_move_out_from_slab_middle_A": {"As": -0.07}}, "structure": {"cell": {"a": 4.356, "c": 7.737}, "sites": [["La", "1a", 0, 0, 0], ["Y", "1b", 0, 0, 0.5], ["Pd", "2d", "1/3", "2/3", 0.272], ["As", "2d", "1/3", "2/3", 0.7433]], "relaxed_in": "r²SCAN", "starting_structure": "a calculated one from the Alexandria database", "slab": {"atoms": 30, "thickness_A": 13.5, "surface_cell": {"a": 4.36, "b": 10.81, "gamma": 90.0}}}, "ground_state": {"method": "r²SCAN", "program": "dft", "energy_above_hull_meV_per_atom": 7, "magnetic_order": "none"}, "notes_on_the_results": {"notes": ["Relaxing forms new Pd–As bonds of 2.77 Å in place of severed ones."]}, "run_times": {"this_property": ["The learned potential PET-OMat, first guess at the structure, which DFT may not use (6 atoms): 12 s on 4 vCPUs (AMD EPYC).", "The learned potential PET-OMat, screening and relaxations of candidate slabs, 3 runs (at most 112 atoms): from 29 s (1 face) to 3.7 min (13 faces) on 16 vCPUs (Intel Xeon), summing to 4.7 min.", "r²SCAN relaxation in a fixed cell, 3 runs (cell with vacuum): from 57 s (24 atoms, 45 k-points, 6 steps) to 71 s (30 atoms, 36 k-points, 5 steps) on 16 vCPUs (Intel Xeon), summing to 3.1 min.", "r²SCAN single point, 4 runs: from 21 s (24 atoms, 104 k-points, cell with vacuum) to 53 s (30 atoms, 65 k-points, cell with vacuum) on 16 vCPUs, summing to 2.7 min.", "r²SCAN single point, 2 runs (6 atoms): 89 s (1,560 k-points) and 1.8 min (1,638 k-points) on 4 vCPUs (Intel Xeon).", "Together these used 3.0 vCPU-hours.", "These runs were for 3 cuts of its faces together."]}}